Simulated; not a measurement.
{"formula": "Ba2PdIrO6", "space_group": "C2/m", "property": "Mössbauer parameters", "of": {"nucleus": "193Ir"}, "method": {"name": "r²SCAN", "program": "dft", "known_error": "These runs use the DFT code's usual PAW data, as the ground state did."}, "notes": ["The hyperfine field rests on the calculated magnetic order, leaves out its orbital and dipolar parts, which can be as large, and isn't given as a value. It has hardly been tested at this nucleus, and may be several times off.", "Spin–orbit coupling is left out, which can move the gradients at and beside Ir. In our tests it moved some heavy elements' by next to nothing, and Bi's in Bi₂Se₃ by over half.", "The gradients are those of the magnetic state, whose order, uneven filling of the orbitals or slight distortion can give a site a gradient or an asymmetry that the structure's symmetry forbids.", "The gradient at Ir depends on how its open d shell is filled, which spin–orbit coupling, left out here, can change. In our tests on four salts of Fe with nearly degenerate d orbitals, the splittings were mostly 1.6 to 3 times too large.", "The remaining notes are on the crystal's structure and ground state.", "The magnetic orders were compared without spin–orbit coupling, which is strong on Ir, and can change which is lowest.", "r²SCAN can choose the wrong magnetic order, or give one to a crystal that really has none."], "caution": "The crystal's structure or ground state is in some doubt; see the notes after the results.", "structure": {"cell": {"a": 9.988, "b": 5.729, "c": 5.319, "beta": 99.67}, "sites": [["Ba", "4i", 0.333, 0, 0.2556], ["Pd", "2a", 0, 0, 0], ["Ir", "2c", 0, 0, 0.5], ["O", "4i", 0.1547, 0, 0.7958], ["O", "8j", 0.079, 0.2303, 0.281]], "relaxed_in": "r²SCAN", "starting_structure": "a calculated one from the Alexandria database"}, "values": {"sites": {"Ir": {"isomer_shift_mm_per_s": -0.54, "quadrupole_splitting_mm_per_s": 5.26, "Vzz_1e21_V_per_m2": 33.3, "asymmetry": 0.4, "Vzz_axis": "at 41° to its shortest bond (to O)", "contact_hyperfine_field_T": null}}}, "ground_state": {"method": "r²SCAN", "program": "dft", "energy_above_hull_meV_per_atom": 72, "magnetic_order": "antiferromagnetic", "kind_of_order_is_decided_in_this_method": false}, "notes_on_the_results": {"notes": ["The parameters are for atoms at rest. Velocities are for the γ ray of 73 keV. The splitting has the sign of eQVzz, for the ground level's tabulated quadrupole moment Q of +751 mb (Stone, IAEA, INDC(NDS)-0833, 2021).", "At Ir the calculation gives a contact hyperfine field of size 37.4 T.", "By Löwdin's projections in the DFT code, Ir's d orbitals hold 7.01 electrons, and dxy + dx²−y² − (dxz + dyz)/2 − dz² is +0.61, with z along the axis of Vzz. These counts move charge from anions to cations, so they compare only between sites with like neighbours, and to about 0.03 electron. A positive imbalance makes Vzz more positive, but uneven p orbitals, which aren't counted, often outweigh it.", "The isomer shift is against Ir metal, from the density at the nucleus by a straight line that is fitted to the measured shifts of 7 sites. So few sites make the known error itself unsure, and five of them are complex ions, which we calculated in salts of our own choice.", "The remaining notes are on the crystal's structure and ground state.", "The crystal's relaxation began in space group P-3m1 with 10 atoms in the primitive cell, and didn't keep that symmetry.", "The magnetic order is undecided, since the lowest states are too close to rank with confidence.", "Without a U, the gap in r²SCAN of a compound with moments on an open d shell can be several times too narrow.", "We don't give the band gap with spin–orbit coupling, which is in doubt."]}, "run_times": {"this_property": ["r²SCAN single point with electric field gradients (20 atoms, 500 k-points, spin-polarised): 3.4 min on 16 vCPUs (Intel Xeon).", "r²SCAN single point (20 atoms, 500 k-points, spin-polarised): 2.2 min on 16 vCPUs (AMD EPYC).", "Together these used 90 vCPU-minutes."]}}